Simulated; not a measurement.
{"formula": "NiGe(BO3)2", "space_group": "R-3", "property": "lattice thermal conductivity", "of": {"temperature_K": 300}, "method": {"name": "the phonons' Boltzmann equation with three-phonon, four-phonon and isotope scattering but none by spins, and wave-like tunnelling between branches, on forces from r²SCAN+U", "program": "The DFT code, phono3py 4.13 and FourPhonon 1.3, with our own scripts for the force constants", "known_error": "In our test of r²SCAN near 300 K on 44 crystals that are bonded in three dimensions, it lay typically 13% above single crystals' measured values and 50% above polycrystals', and one in ten was off by a factor of 2. None of those was a metal or a magnet, or held hydrogen."}, "notes": ["The conductivity is a mean over directions, for the perfect lattice as it is at 0 K, whether or not that survives to this temperature.", "The force constants were fitted to the forces in 142 randomly displaced supercells, with Born charges found by perturbation theory with PBEsol+U, on the crystal as relaxed in that, with a U of 6.2 eV on Ni.", "The forces are those of the ferromagnetic state that was calculated, at 0 K. Heat that the spins carry is left out, and so is their scattering of phonons. That scattering would lower the lattice's part, above all where the spins are disordered. In our test at 300 K, MnF₂, MnO and MnTe, and NiO and Fe₂O₃ with a U, came out at 0.7 to 1.4 times their measured conductivities, but Cr₂O₃ at 3.4 times.", "The strongest bonds set the cubic forces' share, which says little of a loosely held atom.", "The carriers' medians are weighted by the heat that each mode carries, and that of the free path needn't be the product of the other two. These medians follow whichever modes still carry the heat, so more scattering can raise them.", "Branches are counted from the lowest at each wavevector.", "The phonons' mesh has 1,089 wavevectors, and a listed mode's share of the heat is that of all its equivalent wavevectors together. The modes nearest Γ also stand for the longer waves that the mesh misses, so their shares, and those of the lowest frequencies, depend on the mesh.", "Tunnelling between branches is in the conductivity, and is left out of the shares of the heat and of the medians.", "The grains' walls are taken to scatter every phonon. The values by axis within one grain include tunnelling.", "The crystal is taken as perfectly ordered, and any mixing of its elements on one kind of site, as in a solid solution, would usually lower the conductivity, and greatly if their masses differ widely.", "The heat capacity and the diffusivity too are the vibrations' alone.", "Wavevectors q are in the reciprocal axes of the conventional cell.", "The remaining notes are on the crystal's structure and ground state.", "In our tests on oxides of divalent Mn or Ni, the gap in r²SCAN with a U was mostly too narrow, by up to 1.8 eV.", "r²SCAN+U can choose the wrong magnetic order, or give one to a crystal that really has none."], "caution": "The crystal's structure or ground state is in some doubt; see the notes after the results.", "structure": {"cell": {"a": 4.568, "c": 14.249}, "sites": [["Ni", "3a", 0, 0, 0], ["Ge", "3b", 0, 0, 0.5], ["B", "6c", 0, 0, 0.2433], ["O", "18f", 0.0209, 0.3111, 0.2447]], "relaxed_in": "r²SCAN+U (U = 2.4 eV on Ni)", "starting_structure": "a calculated one from the Open Quantum Materials Database"}, "values": {"conductivity_W_per_m_K": 22, "conductivity_by_axis_W_per_m_K": {"a": 24, "b": 24, "c": 18}, "isotopically_pure_conductivity_W_per_m_K": 23, "conductivity_in_100_nm_grains_W_per_m_K": 13, "conductivity_by_axis_within_one_100_nm_grain_W_per_m_K": {"a": 14, "b": 14, "c": 9.3}, "frequency_below_which_heat_is_carried_in_100_nm_grains_cm-1": {"50%": 142, "90%": 307}, "percent_of_heat_by_the_lowest_three_branches_in_100_nm_grains": 77, "lattice_thermal_diffusivity_mm2_per_s": 7.5, "isochoric_heat_capacity_MJ_per_m3_K": 2.88, "heat_carriers": {"median_free_path_nm": 58, "median_speed_km_per_s": 4.6, "median_lifetime_ps": 12, "percent_of_heat_capacity_that_carries_half_the_heat": 1.3}, "frequency_below_which_heat_is_carried_cm-1": {"50%": 116, "90%": 238}, "percent_of_heat_by_frequency_cm-1": {"0 to 50": 8, "50 to 100": 35, "100 to 150": 28, "150 to 200": 15, "200 to 250": 4, "250 to 300": 3, "300 to 350": 3, "over 350": 4}, "percent_of_heat_by_branch": {"1": 28, "2": 31, "3": 27, "4": 2, "5": 2, "6": 1, "7 to 30": 9}, "modes_that_carry_the_most_heat": [{"branch": 3, "at": "q = (1/11, 0, 0)", "equivalent_wavevectors": 6, "frequency_cm-1": 73, "speed_km_per_s": 9.4, "lifetime_ps": 28, "percent_of_heat": 5.2}, {"branch": 2, "at": "q = (1/11, 0, 0)", "equivalent_wavevectors": 6, "frequency_cm-1": 43, "speed_km_per_s": 5.6, "lifetime_ps": 63, "percent_of_heat": 4.2}, {"branch": 3, "at": "q = (0, 0, 1/3)", "equivalent_wavevectors": 2, "frequency_cm-1": 57, "speed_km_per_s": 7.1, "lifetime_ps": 88, "percent_of_heat": 3.6}, {"branch": 2, "at": "q = (1/11, 0, 1/3)", "equivalent_wavevectors": 6, "frequency_cm-1": 52, "speed_km_per_s": 4.8, "lifetime_ps": 77, "percent_of_heat": 3.4}, {"branch": 1, "at": "q = (0, 1/11, 1/3)", "equivalent_wavevectors": 6, "frequency_cm-1": 54, "speed_km_per_s": 4.8, "lifetime_ps": 57, "percent_of_heat": 2.5}, {"branch": 3, "at": "q = (0, 1/11, 1/3)", "equivalent_wavevectors": 6, "frequency_cm-1": 84, "speed_km_per_s": 7.8, "lifetime_ps": 20, "percent_of_heat": 2.4}, {"branch": 3, "at": "q = (1/11, 0, 1/3)", "equivalent_wavevectors": 6, "frequency_cm-1": 90, "speed_km_per_s": 8.4, "lifetime_ps": 13, "percent_of_heat": 1.7}, {"branch": 1, "at": "q = (1/11, 0, 1/3)", "equivalent_wavevectors": 6, "frequency_cm-1": 49, "speed_km_per_s": 4.7, "lifetime_ps": 40, "percent_of_heat": 1.7}], "heat_capacity_weighted_anharmonic_linewidth_percent_of_frequency": 0.84, "cubic_forces_at_classical_thermal_displacements_percent_of_harmonic": 12, "four_phonon_percent_of_heat_carrying_phonons_scattering": 3, "tunnelling_percent_of_conductivity": 1}, "ground_state": {"method": "r²SCAN+U", "program": "dft", "energy_above_hull_meV_per_atom": 0, "magnetic_order": "ferromagnetic", "kind_of_order_is_decided_in_this_method": false}, "notes_on_the_results": {"notes": ["The conductivity would be 3% higher without four-phonon scattering, and 1% higher in the relaxation-time approximation.", "Our own correction for the longest sound waves, which phono3py's mesh samples poorly, gives 12% of the conductivity.", "By the fitted force constants, the lowest optical mode at Γ is 235 cm⁻¹, moving the atoms mostly along c, with 67% of its kinetic energy on Ni and 29% on O; and the lowest mode of the waves that double the cell, at q = (0, 0, 3/2), is 120 cm⁻¹, moving the atoms mostly perpendicular to c, with 48% of its kinetic energy on Ge and 42% on O. A mode can be low because its atoms are heavy, so these shares needn't show which atom is held most loosely.", "A separate calculation of its harmonic spectrum, by frozen waves, found no imaginary mode at its own wavevectors.", "The remaining notes are on the crystal's structure and ground state.", "The magnetic order is undecided, since the lowest states are too close to rank with confidence.", "The gap depends on the order: in r²SCAN+U and on the same k-points, another state, with opposed spins and no net moment, has a gap that is 0.15 eV wider."]}, "run_times": {"this_property": ["Drawing of randomly displaced supercells: 2 s on 4 vCPUs (Intel Xeon).", "r²SCAN+U single point, 86 runs (spin-polarised): from 9 s (30 atoms, 12 k-points) to 2.5 min (50 atoms, 9 k-points) on 4 vCPUs, summing to 41 min.", "r²SCAN+U single point, 60 runs (spin-polarised): from 6 s (40 atoms, 12 k-points) to 29 s (50 atoms, 9 k-points) on 16 vCPUs, summing to 12 min.", "PBEsol+U single point, 2 runs (10 atoms, spin-polarised): 9 s (100 k-points) and 19 s (448 k-points) on 4 vCPUs (Intel Xeon).", "PBEsol+U relaxation (10 atoms, 100 k-points, spin-polarised, 6 steps): 7 s on 4 vCPUs (Intel Xeon 6975P-C).", "PBEsol+U single point with band energies, 3 runs (10 atoms, 448 k-points, spin-polarised): from 7 s (bands at 57 k-points) to 19 s (bands at 86 k-points) on 4 vCPUs, summing to 37 s.", "PBEsol+U DFPT permittivity and Born charges with their ground state (10 atoms, 100 k-points, 144-point k-mesh for the field's response in a reduced basis, 720-point k-mesh for the sum of the electric susceptibility, spin-polarised): 2.5 min on 4 vCPUs (Intel Xeon 6975P-C).", "phono3py and FourPhonon, phonon Boltzmann transport with three-phonon scattering and randomly sampled four-phonon processes, after a fit of force constants to given forces (10 atoms, 1,089 three-phonon q-points): 4.2 min on 16 vCPUs (AMD EPYC).", "Together these used 7.3 vCPU-hours."]}}